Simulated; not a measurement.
{"formula": "Zr6Pt7Al16", "space_group": "Fm-3m", "property": "barrier to an atom's migration", "of": {"atom": "Al", "mechanism": "interstitial", "path": "the easiest"}, "method": {"name": "r²SCAN in a supercell, on paths from nudged elastic bands in the learned potential PET-OMat", "program": "The DFT code, with UPET 0.3.1 and ASE 3.30 for the paths", "known_error": ""}, "notes": ["The barrier is the least energy, above the lowest form of one isolated interstitial, at which the hops that were found join into an endless path. The energy to make the interstitial, its binding to other defects, and zero-point motion are left out.", "The potential's own figures, the hops' lengths and the size corrections come from structures that the learned potential PET-OMat relaxed and DFT didn't. The potential was trained on PBE.", "Each energy has its own size correction, for the strain between the defect and its periodic copies, which the potential finds in a cell of 232 atoms.", "Within one search, any second potential only recalculates the energies, with no atom moved, and its figures aren't given here.", "The search follows a limited number of forms and hops, and can miss a lower path.", "Fixed settings of the search for hops, unless a run says otherwise: BFGS relaxes the defect's forms to 0.015 eV/Å or for 150 steps, whichever comes first. Each hop is first relaxed halfway along, in up to 5 of the roomiest ways past the atoms in between. Only hops that may bear on a barrier, and a few more, get a band, by one of those ways. Another way gets one only if its middle lies below that band's top, so a lower way can be missed. A band starts with 5 to 9 images between its ends, and has springs of 1 eV/Å² and the improved tangent. FIRE moves it to 0.3 eV/Å or for 25 steps, and then, with its top image climbing and looser limits for the others, to 0.04 eV/Å or for 80 steps. A band that passes a resting place is split there. A top image that hasn't settled is then moved on its own, by BFGS. A hop is given up if its ends relax to other places, if over 0.12 eV/Å is left on its top image, or if an atom jumps over 2.2 Å between images. In a larger cell BFGS relaxes each form and saddle to 0.01 eV/Å or for 110 steps, with a saddle kept from moving along its unstable mode, or along its band if none is found. It counts as lost there if its fastest atom's distance to one of its 4 nearest neighbours changes by over 0.3 Å. Any band still running 120 minutes into the search is stopped, and so is any relaxation at 180 minutes.", "Fixed settings of the denser bands in PET-OMat: up to 12 hops that still have no saddle, and may decide the easiest path or the barrier that was asked for, get such bands from two starts, and keep the lower. Those have 7 to 35 images between their ends, whatever number the run has set, and springs of 5 eV/Å². FIRE moves them whole for up to 250 steps, and only then do their top images climb, by BFGS. They are given up 220 minutes into the search, and in this potential the search's other two limits on time are 180 minutes longer than usual.", "Fixed settings of DFT's correction of a hop: it takes up to 10 quasi-Newton steps, which start from the potential's force constants and move no atom over 0.2 Å. They end once the next is predicted to change the energy by under 0.02 eV, or 0.06 after the last that is allowed, and that change is added. A saddle whose first forces reach 0.15 eV/Å (rms) is also tested by a step off it, if any step is left.", "The values leave out spin–orbit coupling."], "caution": "Some of these results are doubtful; see the notes after them.", "values": {"barrier_eV": 6.28, "path_crosses_the_crystal": "in all three directions", "hops_calculated_in_DFT": [{"between": "form B and form D", "length_Å": 3.58, "saddle_above_the_lowest_form_eV": 6.28}, {"between": "form C and form D", "length_Å": 4.14, "direction": "along ⟨110⟩", "saddle_above_the_lowest_form_eV": 6.28}, {"between": "form A and form C", "length_Å": 3.4, "direction": "along ⟨100⟩", "saddle_above_the_lowest_form_eV": 6.39}, {"between": "form B and form B", "length_Å": 3.64, "saddle_above_the_lowest_form_eV": 6.39}, {"between": "form B and form B", "length_Å": 3.52, "direction": "along ⟨110⟩", "saddle_above_the_lowest_form_eV": 6.4}, {"between": "form B and form D", "atoms_move_by_Å": [3.32, 1.76], "saddle_above_the_lowest_form_eV": 6.45}, {"between": "form A and form B", "length_Å": 4.28, "saddle_above_the_lowest_form_eV": 6.45}, {"between": "form B and form B", "atoms_move_in_step": false, "atoms_move_by_Å": [2.88, 2.88], "saddle_above_the_lowest_form_eV": 6.45}], "neighbours_of_the_moving_atom": {"at_the_limiting_saddle": "4 Al at 2.30 to 2.41 Å and 3 Pt at 2.45 to 2.57 Å", "nearest_other_atom_there": "Al at 2.94 Å", "nearest_Al_there_had_they_not_moved": "1.61 to 1.98 Å"}, "size_correction_in_the_barrier_eV": -0.02, "by_the_learned_potential_alone": {"barrier_eV": 5.7, "energies_along_the_limiting_hop_without_size_correction_eV": [3.69, 3.73, 3.76, 3.75, 3.69, 3.75, 3.79, 3.76, 3.69, 4.04, 4.7, 5.37, 5.73, 5.4, 5.32], "limiting_hop_bows_by_Å": 1.3}}, "structure": {"cell": {"a": 12.353}, "sites": [["Zr", "24e", 0.3137, 0, 0], ["Pt", "4a", 0, 0, 0], ["Pt", "24d", 0, 0.25, 0.25], ["Al", "32f", 0.1202, 0.1202, 0.1202], ["Al", "32f", 0.3341, 0.3341, 0.3341]], "relaxed_in": "r²SCAN", "starting_structure": "a calculated one from the Materials Project"}, "ground_state": {"method": "r²SCAN", "program": "dft", "energy_above_hull_meV_per_atom": 0, "magnetic_order": "none"}, "notes_on_the_results": {"notes": ["The supercell has 116 atoms and repeats every 12.4 Å, with the crystal's lattice held. The interstitial is neutral, since the crystal is a metal. PET-MAD was tried first, but didn't reach the saddle of a hop that might decide the barrier.", "As the potential relaxes it, without DFT, the interstitial can rest in several forms. Form A is at (0.00, 0.00, 0.50), with 6 Zr at 2.62 Å and 8 Al at 3.49 Å. Form B, which is 3.69 eV higher, is at (0.18, 0.38, 0.50), with 2 Pt at 2.37 to 2.67 Å, 2 Al at 2.38 Å and 2 Zr at 2.66 to 2.96 Å. Form C, which is 3.97 eV higher, is at (0.00, 0.00, 0.22), with 1 Zr at 2.61 Å, 4 Al at 2.65 Å and 5 Pt at 2.71 to 3.12 Å (1 atom of Zr has moved 1.5 Å). Form D, which is 5.26 eV higher, is at (0.24, 0.26, 0.26), with 5 Al at 2.35 to 2.62 Å, 1 more Al at 2.79 Å and 6 Pt at 2.81 to 3.25 Å.", "The search found no way from form A onto the endless path that is as low as the path itself, whose forms lie about 3.7 eV or more above that one. That difference is part of the barrier, which therefore suits interstitials that have had time to settle among their forms. One that is already on the path moves more easily. As the potential relaxes it, form D has equivalent places 0.4 Å apart, which the search counts as one. No saddle was sought for the step between them, so if the path needs that step, the barrier may be higher.", "In the potential, and before any correction for the cell's size, the limiting hop has a resting place on the way, 2.03 eV below the saddle.", "On the potential's interstitial and saddle, r²SCAN found forces of 0.09 eV/Å (rms). Relaxing them in r²SCAN moved atoms by up to 0.11 Å. That took 1 step for the interstitial and 2 steps for the saddle.", "Of 30 candidate hops, the potential has a finished band for 17. The search dropped 13 of the 30 beforehand, for lying over about 5 eV halfway or for sliding to another resting place. With no correction for the cell's size, it has the limiting hop's top at 5.73 eV. The lowest hops that this calculation left to the potential are one from form B to form B, in which 2 atoms move together, by 1.64 and 1.63 Å, with its top at 3.75 eV; one from form B to form B, of 0.93 Å along ⟨110⟩, at 3.79 eV; one from form B to form B, in which 2 atoms move together, by 1.63 and 1.63 Å, at 3.79 eV.", "The potential's own barrier is rough, as any over 3 eV is, since a potential learns few cells that are so squeezed."]}, "run_times": {"this_property": ["The learned potential PET-MAD, relaxations and nudged elastic bands for an interstitial's hops, then single points of the smaller cell in PET-OMat (117 atoms, at least 15 paths, minima and saddles relaxed again with 233 atoms): 5.1 h on 16 vCPUs (AMD EPYC).", "The learned potential PET-OMat, relaxations and nudged elastic bands for an interstitial's hops, then single points of the smaller cell in PET-MAD (117 atoms, at least 17 paths, minima and saddles relaxed again with 233 atoms): 2.2 h on 16 vCPUs (AMD EPYC).", "The learned potential PET-OMat, finite-difference Hessian to precondition DFT's steps, 9 runs (117 atoms): 79 s to 2.9 min each on 4 vCPUs, summing to 20 min.", "r²SCAN single point, 46 runs (117 atoms, 32 k-points): 37 s to 8.6 min each on 16 vCPUs, summing to 2.8 h.", "Together these used 162 vCPU-hours."]}}